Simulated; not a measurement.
{"formula": "C15H10Cl4N2O5", "space_group": "P-1", "property": "relaxed structure and formation energy", "method": {"name": "r²SCAN+rVV10", "program": "dft", "known_error": "On molecular and organic crystals with hydrogen in our tests, none with a Hubbard U, it put 14 formation energies 0.1 eV per atom below their measured enthalpies, and made volumes 5% too small, on average. Its competing phases and elements may have used any of our builds. Put on one zero, their energies agreed within 0.13 meV per atom in nine of ten, but about one magnetic run in fifty ended in another state."}, "notes": ["DFT took every step of the relaxation. No distortion of lower symmetry was looked for, except any that an order of spins or orbitals brings, so the crystal may be unstable against one.", "The hull is built from a list of measured and predicted phases of these elements, in the same method. Most of those were relaxed by a learned potential and then loosely by DFT, which in a few left the potential's cell as it was.", "The formation energy leaves out zero-point energy, which matters with so much hydrogen, and in our tests those of compounds rich in N–H bonds lay 0.06 to 0.19 eV per atom below their measured enthalpies.", "The cohesive energy is relative to free atoms, and not to free molecules.", "An organic compound can lie far above the hull and still keep, since its bonds change only over high barriers.", "The groups are judged by their atoms' distances, and leave out bonds to metals.", "A label such as C1 counts that element's sites, in the structure's order.", "The formation energy is relative to graphite, H₂ molecules, O₂ molecules, N₂ molecules and Cl₂ molecules.", "Our list of phases has no other structure of this formula, so none was compared.", "In a crystal of molecules, the gap in r²SCAN+rVV10 was typically 35 to 45% narrower than by G₀W₀ in our tests."], "caution": "Some of these results are doubtful; see the notes after them.", "values": {"formation_energy_eV_per_atom": -0.36, "energy_above_hull_meV_per_atom": 235, "cohesive_energy_eV_per_atom": 5.03, "band_gap_eV": 3.65, "gap_is_direct": true, "least_direct_gap_eV": 3.65, "density_g_per_cm3": 1.79, "volume_Å3_per_atom": 11.35, "magnetic_order": "none", "covalent_groups_of_non_metals_per_formula_unit": {"C8HCl4O4": 1, "C7H7N2": 1, "H2O": 1}, "dimensions_of_bonding": 0, "is_polar": false, "nearest_neighbours_Å": {"H–O": 0.97, "H–N": 1.05, "C–H": 1.08, "C–O": 1.21, "C–N": 1.33, "C–C": 1.38, "C–Cl": 1.71}, "neighbours": {"C1 and C3": "2 O at 1.21 to 1.32 Å (126° apart) and 1 C at 1.51 Å", "C2 and C5": "3 C at 1.39 to 1.51 Å", "C4, C7, C9 and C11": "2 C at 1.39 to 1.40 Å (119 to 121° apart) and 1 Cl at 1.71 to 1.72 Å", "C6, C8, C12 and C15": "1 H at 1.08 Å and 2 C at 1.38 to 1.41 Å (C–C–C 116 to 122°)", "C10 and C14": "1 N at 1.38 Å and 2 C at 1.39 to 1.40 Å", "C13": "1 H at 1.08 Å and 2 N at 1.33 Å (N–C–N 110°)", "H1": "1 O at 1.01 Å, facing 1 O at 1.57 Å (O–H···O 167°)", "H2, H4, H5, H6 and H7": "1 C at 1.08 Å", "H3 and H8": "1 N at 1.05 to 1.07 Å, facing 1 O at 1.57 to 1.66 Å (N–H···O 161 to 165°)", "H9 and H10": "1 O at 0.97 Å, facing 1 O at 1.77 to 1.90 Å (O–H···O 160 to 166°)", "O1": "1 H at 1.01 Å and 1 C at 1.32 Å", "O2, O3 and O4": "1 C at 1.21 to 1.26 Å", "O5": "2 H at 0.97 Å (109° apart)", "N1 and N2": "1 H at 1.05 to 1.07 Å and 2 C at 1.33 to 1.38 Å (C–N–C 108°)", "Cl1, Cl2, Cl3 and Cl4": "1 C at 1.71 to 1.72 Å"}, "lowest_mixture_of_other_formulas": [{"formula": "C", "share_of_atoms": 0.347}, {"formula": "NH4(HCl)3Cl", "space_group": "R3c", "share_of_atoms": 0.222, "formation_energy_eV_per_atom": -0.674, "structure_is_by_analogy": true}, {"formula": "NH4Cl", "space_group": "P-43m", "share_of_atoms": 0.222, "formation_energy_eV_per_atom": -0.706, "structure_is_from": "the Materials Project"}, {"formula": "CO2", "space_group": "Pa-3", "share_of_atoms": 0.208, "formation_energy_eV_per_atom": -1.384, "structure_is_from": "the Materials Project"}], "energy_above_that_mixture_meV_per_atom": 235}, "structure": {"cell": {"a": 6.794, "b": 8.434, "c": 15.056, "alpha": 84.09, "beta": 84.04, "gamma": 72.7}, "sites": [["C", "2i", 0.0206, 0.0568, 0.3167], ["C", "2i", 0.1142, 0.8885, 0.2789], ["C", "2i", 0.1448, 0.7648, 0.438], ["C", "2i", 0.1477, 0.8711, 0.1871], ["C", "2i", 0.1675, 0.7471, 0.3386], ["C", "2i", 0.1998, 0.4727, 0.8605], ["C", "2i", 0.2273, 0.7137, 0.154], ["C", "2i", 0.23, 0.3398, 0.9249], ["C", "2i", 0.241, 0.5896, 0.3063], ["C", "2i", 0.2392, 0.4332, 0.7717], ["C", "2i", 0.2695, 0.5717, 0.214], ["C", "2i", 0.2964, 0.1737, 0.9019], ["C", "2i", 0.2867, 0.4307, 0.6248], ["C", "2i", 0.3028, 0.2674, 0.7488], ["C", "2i", 0.3329, 0.1341, 0.8136], ["H", "2i", 0.0601, 0.1504, 0.467], ["H", "2i", 0.1497, 0.6009, 0.8777], ["H", "2i", 0.1994, 0.6607, 0.6862], ["H", "2i", 0.2038, 0.3648, 0.9951], ["H", "2i", 0.3008, 0.4738, 0.5553], ["H", "2i", 0.3183, 0.074, 0.9547], ["H", "2i", 0.3791, 0.0065, 0.7953], ["H", "2i", 0.3794, 0.1624, 0.6215], ["H", "2i", 0.3943, 0.0631, 0.3797], ["H", "2i", 0.3835, 0.9103, 0.6367], ["O", "2i", 0.0488, 0.1672, 0.5332], ["O", "2i", 0.1275, 0.0973, 0.3688], ["O", "2i", 0.1552, 0.8598, 0.7051], ["O", "2i", 0.2904, 0.7188, 0.4842], ["O", "2i", 0.4651, 0.9747, 0.6015], ["N", "2i", 0.2313, 0.5308, 0.6919], ["N", "2i", 0.3283, 0.2727, 0.6566], ["Cl", "2i", 0.0949, 0.0453, 0.1132], ["Cl", "2i", 0.2717, 0.6938, 0.0411], ["Cl", "2i", 0.2898, 0.4152, 0.3801], ["Cl", "2i", 0.3548, 0.3769, 0.1752]], "relaxed_in": "r²SCAN+rVV10", "before_relaxation": {"source": "a measured one from the Crystallography Open Database", "space_group": "P-1", "cell": {"a": 7.047, "b": 8.497, "c": 15.269, "alpha": 84.24, "beta": 83.99, "gamma": 72.86}, "sites": [["C", "2i", 0.0246, 0.0558, 0.3201], ["C", "2i", 0.1165, 0.8897, 0.2811], ["C", "2i", 0.146, 0.7601, 0.4376], ["C", "2i", 0.1516, 0.8752, 0.1909], ["C", "2i", 0.1662, 0.7473, 0.3382], ["C", "2i", 0.2015, 0.4682, 0.863], ["C", "2i", 0.2269, 0.7204, 0.1565], ["C", "2i", 0.2283, 0.3359, 0.9236], ["C", "2i", 0.2346, 0.5938, 0.3047], ["C", "2i", 0.2424, 0.4313, 0.7749], ["C", "2i", 0.2651, 0.5791, 0.2143], ["C", "2i", 0.2891, 0.1742, 0.8994], ["C", "2i", 0.2887, 0.435, 0.6302], ["C", "2i", 0.3023, 0.2698, 0.7508], ["C", "2i", 0.3265, 0.137, 0.8137], ["H", "2i", 0.0464, 0.1746, 0.4795], ["H", "2i", 0.1586, 0.5764, 0.8794], ["H", "2i", 0.2007, 0.6372, 0.6932], ["H", "2i", 0.2051, 0.3546, 0.9833], ["H", "2i", 0.2968, 0.4725, 0.5709], ["H", "2i", 0.3046, 0.0885, 0.9434], ["H", "2i", 0.3661, 0.0284, 0.798], ["H", "2i", 0.3659, 0.1965, 0.6278], ["H", "2i", 0.4077, 0.0624, 0.3948], ["H", "2i", 0.409, 0.9129, 0.5971], ["O", "2i", 0.0401, 0.1855, 0.5326], ["O", "2i", 0.1252, 0.0918, 0.3749], ["O", "2i", 0.1398, 0.86, 0.7029], ["O", "2i", 0.2872, 0.722, 0.4799], ["O", "2i", 0.4721, 0.9847, 0.5941], ["N", "2i", 0.2347, 0.531, 0.6973], ["N", "2i", 0.3288, 0.2795, 0.66], ["Cl", "2i", 0.1049, 0.0503, 0.1193], ["Cl", "2i", 0.2704, 0.7055, 0.0445], ["Cl", "2i", 0.2805, 0.4181, 0.3753], ["Cl", "2i", 0.3484, 0.3878, 0.1725]]}}, "measured": ["Measured at an unlisted temperature: a = 7.047 Å, b = 8.497 Å, c = 15.269 Å, α = 84.24°, β = 83.99° and γ = 72.86° (Hu et al., RSC Adv., 2014; COD 7219196). The relaxed volume is 5.7% smaller. In the measured cell, the relaxed fractional coordinates put every atom but H within 0.15 Å of its measured place, and every H within 0.62 Å. A measured place of H is often rough, above all where it was found with X-rays, which hardly see H and put it too near the atom that it is bonded to."], "notes_on_the_results": {"notes": ["Its volume ends 6% smaller than in the measured structure from which it began. The calculation leaves out thermal and zero-point expansion.", "The strongest bonds, judged by their lengths, form separate C₈HO₄Cl₄, C₇H₇N₂ and H₂O groups, and the shortest contact between those is H–O at 1.57 Å. Between atoms other than H it is O–O at 2.57 Å.", "Started from a learned potential's guess instead, DFT ends with 44 of the 72 atoms over 0.15 Å from the places that are given, by up to 1.09 Å for H, in a cell that is strained by up to 5%. That is 53 meV lower for all 72 atoms together, though on another k-mesh.", "No moments survive from a start with parallel spins.", "The band gap is direct, at the zone-boundary point k = (0, 0, 0.5). The valence bands are as high at Γ, to within 0.01 eV. Here k is in the reciprocal axes of the conventional cell."]}, "run_times": {"relaxation_and_ground_state": ["The learned potential PET-MAD, first guess at the structure, which DFT may not use (72 atoms): 50 s on 4 vCPUs (AMD EPYC).", "r²SCAN+rVV10 single point, 2 runs (72 atoms, spin-polarised): 13 s (12 k-points) and 28 s (18 k-points) on 16 vCPUs.", "r²SCAN+rVV10 relaxation, 7 runs (72 atoms): from 15 s (18 k-points, 2 steps) to 47 s (12 k-points, 15 steps) on 16 vCPUs (Intel Xeon), summing to 3.4 min.", "r²SCAN+rVV10 single point with band energies, 2 runs (72 atoms, 18 k-points): 28 s (bands at 14 k-points) and 32 s (bands at 58 k-points) on 16 vCPUs (Intel Xeon).", "Together these used 84 vCPU-minutes."]}}